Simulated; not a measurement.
{"formula": "Ca2MgPt3Zn4", "space_group": "P-4m2", "property": "plasma frequency and Fermi velocity", "method": {"name": "r²SCAN", "program": "The DFT code and BoltzTraP2 26.3.1", "known_error": "In our tests on 28 metals, its plasma frequencies missed the measured ones by 13% in the median and were mostly too high, most of all in the magnets Fe and FeSn, at 1.7 and 2.6 times the measured."}, "notes": ["BoltzTraP2 interpolated the bands from 288 irreducible k-points. The sums over the Fermi surface are at 300 K, without spin–orbit coupling. The plasma frequency is Drude's, unscreened. All electrons are taken to have one mean free path λ, which isn't calculated. Correlations that make electrons heavier are left out."], "structure": {"cell": {"a": 4.012, "c": 11.665}, "sites": [["Ca", "2g", 0, 0.5, 0.2673], ["Mg", "1a", 0, 0, 0], ["Pt", "1b", 0.5, 0.5, 0], ["Pt", "2g", 0, 0.5, 0.6383], ["Zn", "1c", 0.5, 0.5, 0.5], ["Zn", "1d", 0, 0, 0.5], ["Zn", "2g", 0, 0.5, 0.8526]], "relaxed_in": "r²SCAN", "starting_structure": "a calculated one from the Alexandria database"}, "values": {"plasma_frequency_eV": 4.26, "rms_fermi_velocity_1e5_m_per_s": 6.1, "resistivity_times_mean_free_path_1e-16_ohm_m2": 17.3, "lowest_plasma_frequency_eV": 3.69, "highest_plasma_frequency_eV": 4.52, "resistivity_times_mean_free_path_along_best_axis_1e-16_ohm_m2": 15.4, "resistivity_times_mean_free_path_along_worst_axis_1e-16_ohm_m2": 23.0}, "ground_state": {"method": "r²SCAN", "program": "dft", "energy_above_hull_meV_per_atom": 60, "magnetic_order": "none"}, "notes_on_the_results": {"notes": ["The plasma frequency is 4.52 eV in the ab plane and 3.69 along c, with a root mean square of 4.26. On their own k-mesh, these sums have 0.35 states per eV and atom at the Fermi level.", "The resistivity times λ is 15.4 × 10⁻¹⁶ Ω m² in the ab plane and 23.0 along c, with a harmonic mean of 17.3."]}, "run_times": {"this_property": ["r²SCAN single point with band energies (10 atoms, 256 k-points, bands at 50 k-points): 27 s on 4 vCPUs (AMD EPYC).", "r²SCAN single point with band energies, 4 runs (10 atoms, 256 k-points): from 12 s (bands at 115 k-points) to 31 s (bands at 320 k-points) on 16 vCPUs (AMD EPYC), summing to 92 s.", "BoltzTraP2, band interpolation and Boltzmann transport, 3 runs (10 atoms, 10 bands): from 6 s (115 irreducible k-points) to 8 s (288 irreducible k-points) on 4 vCPUs (AMD EPYC), summing to 21 s.", "Together these used 28 vCPU-minutes."]}}